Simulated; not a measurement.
{"formula": "Rb2SnSbH", "space_group": "P2_1/m", "property": "lattice thermal conductivity", "of": {"temperature_K": 600}, "method": {"name": "the phonons' Boltzmann equation with three-phonon, four-phonon and isotope scattering, and wave-like tunnelling between branches, on forces from r²SCAN+rVV10", "program": "The DFT code, phono3py 4.13 and FourPhonon 1.3, with our own scripts for the force constants", "known_error": "In our tests near 300 K, some in PBEsol, crystals that were too anharmonic for this method or had imaginary modes came out at 0.3 to 4 times the measured value."}, "notes": ["The crystal is taken as perfectly ordered, and any mixing of its elements on one kind of site, as in a solid solution, would usually lower the conductivity, and greatly if their masses differ widely.", "An element's sites are numbered in the order in which the structure lists them.", "Wavevectors q are in the reciprocal axes of the conventional cell.", "The values leave out spin–orbit coupling.", "The remaining notes are on the crystal's structure and ground state.", "Without spin–orbit coupling, a narrow gap in r²SCAN+rVV10 of a compound of Sb, Te, Hg or Tl can be too wide as well as too narrow."], "caution": "Some of these results are doubtful; see the notes after them.", "values": {"conductivity_W_per_m_K": null}, "structure": {"cell": {"a": 7.091, "b": 4.464, "c": 11.079, "beta": 101.72}, "sites": [["Rb", "2e", 0.2029, 0.25, 0.4124], ["Rb", "2e", 0.7089, 0.25, 0.934], ["Sn", "2e", 0.6682, 0.25, 0.3122], ["Sb", "2e", 0.1593, 0.25, 0.7937], ["H", "2e", 0.4315, 0.25, 0.2075]], "relaxed_in": "r²SCAN+rVV10", "starting_structure": "a calculated one from the Alexandria database"}, "ground_state": {"method": "r²SCAN+rVV10", "program": "dft", "energy_above_hull_meV_per_atom": 0, "magnetic_order": "none"}, "notes_on_the_results": {"notes": ["The conductivity isn't settled, since in displacements as large as thermal motion's at 600 K the cubic forces are 35.1% of the harmonic ones, and we trust force constants of the lattice at rest only up to 30%. The fitted force constants give no imaginary phonon.", "The calculation gives its phonons a mean width of 15.3% of their frequencies, counting none as over 100%, which is too wide for the method, whose limit is 8%. That width may be the method's error, since the crystal has stiff bonds, with phonons up to 1474 cm⁻¹, and where such bonds swing, as in a molecular ion, this method can overstate four-phonon scattering. Without four-phonon scattering, whose calculated rates are unsure once they are so high, the mean width would be 3.9%. The solution itself came to 0.56 W/(m K), as a mean over directions. That and the figures below may be far off, and count as no values. In our tests, crystals that were too anharmonic mostly came out at 0.4 to 0.9 times their measured conductivities, but CuI at 4 times. The force constants were fitted to the forces in 142 randomly displaced supercells, with Born charges found by perturbation theory with r²SCAN.", "By direction, the solution came to 0.48 W/(m K) along a, 0.65 along b and 0.48 along c, and its principal values are 0.37, 0.65 and 0.65. The lowest lies 38° from a.", "The heat capacity is 1.13 MJ/(m³ K). In displacements as large as classical thermal motion's, the cubic forces are 35% of the harmonic ones. The strongest bonds set that figure, which says little of a loosely held atom. Over all the modes, most of which carry little heat, the phonons' widths are on average 15.3% of their frequencies, and would be 3.9% without four-phonon scattering. Four-phonon collisions make 25% of the scattering of those that carry the heat.", "Half of the heat is carried by phonons below 27 cm⁻¹, and nine tenths below 62, in a spectrum that reaches 1474 and whose widest gap runs from 661 to 1416. Half is carried by free paths of over 6.2 nm, in modes that hold 1.5% of the heat capacity. Half is carried by phonons that are faster than 1.5 km/s, and half by those that live longer than 3.8 ps. These medians follow whichever modes still carry the heat, so more scattering can raise them.", "By frequency, in steps of 10 cm⁻¹ from zero, the shares of the heat are 9, 27, 20, 18, 10, 6, 5 and 3%, with 3% above 80. By branch, counted from the lowest at each wavevector, the first 6 carry 27, 22, 22, 7, 4 and 2%, and the other 24 together 15%.", "These are the 8 modes with the largest shares of the heat on this mesh of 945 wavevectors, each with its number of equivalent wavevectors, its frequency, speed and lifetime, and their joint share: branch 3 at q = (0, 1/15, 0), ×2, 16 cm⁻¹, 3.1 km/s, 21 ps, 2.6%; branch 3 at q = (0, 0, 1/7), ×2, 12 cm⁻¹, 2.7 km/s, 32 ps, 2.5%; branch 2 at q = (0, 1/15, 1/7), ×4, 11 cm⁻¹, 1.6 km/s, 31 ps, 1.7%; branch 3 at q = (1/9, 1/15, −1/7), ×4, 19 cm⁻¹, 2.5 km/s, 12 ps, 1.5%; branch 3 at q = (1/9, 0, 0), ×2, 14 cm⁻¹, 2.6 km/s, 15 ps, 1.4%; branch 1 at q = (0, 0, 1/7), ×2, 6 cm⁻¹, 1.5 km/s, 55 ps, 1.4%; branch 3 at q = (1/9, 1/15, 0), ×4, 20 cm⁻¹, 3.0 km/s, 7.0 ps, 1.4%; branch 1 at q = (0, 1/15, 1/7), ×4, 7 cm⁻¹, 1.4 km/s, 32 ps, 1.3%. The modes nearest Γ also stand for the longer waves that the mesh misses, so their shares, and those of the lowest frequencies, depend on the mesh. The four-phonon rates are sampled at random, so the lifetime and share of a mode that is scattered mostly that way can be far off.", "It would be 40% higher without four-phonon scattering, the same with one isotope of each element, and 1% lower by relaxation times, which treat every collision as resisting the flow. Tunnelling between modes gives 30% of it, or 0.17 W/(m K), which is left out of the shares of the heat above. Our own correction for the longest sound waves, which phono3py's mesh samples poorly, gives 7% of the conductivity. In grains of 100 nm, whose walls scatter every phonon, it is 0.50 W/(m K), or 89% as much. That includes 0.17 W/(m K) of tunnelling, which was calculated again with the walls' scattering added to the modes' widths. Of the heat in those grains, tunnelling aside, half is carried below 30 cm⁻¹ and nine tenths below 65, and the lowest three branches carry 67%. With tunnelling, the conductivity within such a grain is 0.44 W/(m K) along a, 0.59 along b and 0.43 along c. Tunnelling isn't calculated again for the mean values without four-phonon scattering and with one isotope of each element, but is held at 0.17 W/(m K).", "By the fitted force constants, the lowest optical mode at Γ is 28 cm⁻¹, moving the atoms mostly along a, with 43% of its kinetic energy on Sb, 32% on Sn and 24% on Rb (15% on Rb1); and the lowest mode of the waves that double the cell, at q = (1/2, 0, 1/2), is 14 cm⁻¹, moving the atoms mostly along b, with 37% of its kinetic energy on Rb (20% on Rb1 and 17% on Rb2), 32% on Sn and 31% on Sb. Under 40 cm⁻¹ the fit can be off by tens of cm⁻¹, and can hide a weak instability. A mode can be low because its atoms are heavy, so these shares needn't show which atom is held most loosely.", "At 600 K its phonons are strongly damped. Heat then also shifts their frequencies, which is left out, and can change the value by a third or more. The widths and the four-phonon share may be too high, and the conductivity too low, since the crystal has stiff bonds, with phonons up to 1474 cm⁻¹, and where such bonds swing, as in a molecular ion, this method can overstate four-phonon scattering. Hydrogen's zero-point motion is large, and its effect on the force constants is left out. In our test, r²SCAN gave LiH 1.5 times its measured conductivity, and NaH 3 times a pressed pellet's.", "A separate calculation of its harmonic spectrum, by frozen waves, found no imaginary mode at its own wavevectors."]}, "run_times": {"this_property": ["Drawing of randomly displaced supercells: 1 s on 4 vCPUs (AMD EPYC).", "r²SCAN+rVV10 single point, 146 runs: from 9 s (30 atoms, 2×2×2 k-mesh) to 38 s (50 atoms, 2×2×2 k-mesh) on 16 vCPUs (Intel Xeon), summing to 46 min.", "r²SCAN DFPT permittivity and Born charges with their ground state (10 atoms, 120 k-points, further k-points of its own for the field's response): 2.1 min on 16 vCPUs (Intel Xeon).", "phono3py and FourPhonon, phonon Boltzmann transport with three-phonon scattering and randomly sampled four-phonon processes, after a fit of force constants to given forces (10 atoms, 945 three-phonon q-points): 5.1 min on 16 vCPUs (AMD EPYC).", "Together these used 14 vCPU-hours."]}}